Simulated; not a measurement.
{"formula": "Ca3La2Mg4", "space_group": "P-3m1", "property": "orbital make-up of the electronic states", "method": {"name": "r²SCAN, with Löwdin's projections of the states", "program": "our DFT code", "known_error": "In our tests on 61 crystals, our DFT code and VASP agreed within 0.05 eV on a centre and 1 point on a share nine times in ten, but another choice of orbitals often changes a share by 10 to 60% of itself, and typically moves a centre by 0.1 eV, or by 0.3 for an early metal's d and 0.7 for a metal's p."}, "notes": ["Our DFT code projects the states on free atoms' orbitals, made orthogonal by Löwdin's method, and our own script averages over energy, so counts and shares are approximate.", "A shell's centre is the mean energy of the middle 80% of its filled states, over all its element's atoms, and its marks are the means around their 10% and 90% points. Its count includes its share of the bonds, so a formally empty shell has one too.", "Energies are from the Fermi level, and states are counted down to −12 eV, or −17 for La 5d. A shell may have gaps between its marks, so its centre is a mean and needn't be a level. Weight in a distant band can pull a mark far out, and the centre too.", "Densities of states are of both spins, and are converged to about 5%, except beside narrow peaks and in dips. Those at the Fermi level are averaged over about 0.1 eV, so beside a steep edge they take in its tail.", "The rest of the states lies in shells that aren't named, such as most elements' outer s, or in no orbital, as between the atoms. Most metals' empty p shells aren't projected on, so their neighbours' counts and shares take in part of that weight.", "The empty d shell of Ca is projected on for the shares, and not for the counts.", "The d shells of Ca and La are wide enough to take in part of the neighbours' states, so their weight in the filled states and at the Fermi level can be too high.", "The f shell of La is empty in the free atom, so its count is mixed in from other states, and its weight in the filled states and at the Fermi level depends much on the projection."], "caution": "The crystal's structure or ground state is in some doubt; see the notes after the results.", "values": {"filled_shells": {"La 5d": {"electrons_per_atom": 3.1, "centre_eV": -1.0, "lower_mark_eV": -2.5, "upper_mark_eV": -0.2}, "La 4f": {"electrons_per_atom": 0.1, "centre_eV": -0.48, "lower_mark_eV": -1.5, "upper_mark_eV": -0.1}}, "states_at_the_fermi_level_per_eV_per_atom": 0.91, "mean_states_per_eV_per_atom_in_ranges_from_the_fermi_level": {"−1.5 to 0 eV": 0.75, "−0.3 to 0 eV": 0.93, "0 to 0.3 eV": 0.91, "0 to 1.5 eV": 0.96}, "shares_at_the_fermi_level_percent": {"La 5d": 41, "Ca 3d": 23, "La 4f": 3, "the rest": 33}, "states_at_the_fermi_level_per_eV_per_atom_of_its_element": {"Ca 3d": 0.64, "La 5d": 1.68, "La 4f": 0.13}}, "structure": {"cell": {"a": 5.67, "c": 10.609}, "sites": [["Ca", "1a", 0, 0, 0], ["Ca", "2d", "1/3", "2/3", 0.4253], ["La", "2d", "1/3", "2/3", 0.7965], ["Mg", "2c", 0, 0, 0.3421], ["Mg", "2d", "1/3", "2/3", 0.1085]], "relaxed_in": "r²SCAN", "starting_structure": "a calculated one from the Alexandria database"}, "ground_state": {"method": "r²SCAN", "program": "our DFT code", "energy_above_hull_meV_per_atom": 49, "magnetic_order": "ferromagnetic", "kind_of_order_is_decided_in_this_method": false}, "notes_on_the_results": {"notes": ["Within 1.5 eV of the Fermi level the density of states, per eV and atom and averaged over about 0.1 eV, is highest (2.27) at the upper end of that range. Within 1.5 eV of the Fermi level it is lowest (0.41) at the lower end of that range.", "The remaining notes are on the crystal's structure and ground state.", "The magnetic order is undecided, since a rougher run with opposed spins, which are slight within the atomic spheres, ended near or below parallel spins and wasn't followed up. DFT often gives a metal weak moments that the real one lacks, so this one's may not be real."]}, "run_times": {"this_property": ["Our DFT code, r²SCAN single point with density of states, 4 runs (9 atoms, 1,372-point k-mesh for the density of states, spin-polarised): from 44 s (196 k-points) to 72 s (605 k-points) on 16 vCPUs (AMD EPYC), summing to 3.9 min.", "Of these, the runs added for the analysis of the shells (methods run: r²SCAN) used 32 vCPU-minutes.", "Of these, the runs added for the analysis of the Fermi level (methods run: r²SCAN) used 31 vCPU-minutes.", "A calculation may also rest on runs that weren't added for it."]}}